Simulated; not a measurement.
{"formula": "Na2Ti6O13", "space_group": "C2/m", "property": "the band gap in LAK, TASK, mTASK or HLE17, semilocal stand-ins for a hybrid", "method": {"name": "a meta-GGA made for gaps, starting from the crystal as relaxed in r²SCAN", "program": "VASP 6.6.1", "settings": {"functional": "LAK"}, "run_in": "LAK", "in_general": "Each meta-GGA is self-consistent on the ground state's structure and magnetic order, without spin–orbit coupling. Against measured gaps, our mean signed errors for s–p semiconductors and for insulators over 4.5 eV were: TASK +0.1 and −0.5 eV, mTASK +0.4 and +0.5, LAK −0.2 and −2.4, HLE17 −0.3 and −1.7, and r²SCAN −0.6 and −2.5. All were low for oxides with empty d shells, and TASK averaged −0.7 in oxides and fluorides. VASP gives the levels, and our own scripts find the band edges. Any check in GPAW calls Libxc through a wrapper of our own for LAK and HLE17, and makes some of its PAW files afresh."}, "values": {"band_gap_in_LAK_in_eV": 3.58, "excess_of_the_least_direct_gap_over_the_band_gap_in_LAK_in_eV": 0}, "structure": {"cell": {"a": 15.103, "b": 3.727, "c": 9.204, "beta": 98.97}, "sites": [["Na", "4i", 0.4618, 0, 0.2667], ["Ti", "4i", 0.1148, 0, 0.0956], ["Ti", "4i", 0.1655, 0, 0.4356], ["Ti", "4i", 0.227, 0, 0.7696], ["O", "2a", 0, 0, 0], ["O", "4i", 0.0699, 0, 0.2917], ["O", "4i", 0.1262, 0, 0.6141], ["O", "4i", 0.1625, 0, 0.9127], ["O", "4i", 0.2407, 0, 0.2464], ["O", "4i", 0.2974, 0, 0.571], ["O", "4i", 0.3557, 0, 0.8819]], "relaxed_in": "r²SCAN", "starting_structure": "a measured one from the Crystallography Open Database"}, "notes_on_the_results": {"notes": ["Band gap in LAK, by VASP, on the structure that r²SCAN gave: 3.58 eV, direct, at a point near k = (1, 0.33, 0). Here k is in the reciprocal axes of the conventional cell.", "Band gap in r²SCAN itself, by our DFT code in the ground state: 3.46 eV, direct, at a point near k = (1, 0.34, 0)."]}, "run_times": {"this_calculation": ["VASP, LAK ground state and band-edge search (21 atoms, 48 k-points): 16 min on 16 vCPUs (Intel Xeon)."]}}